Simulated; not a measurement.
{"formula": "FeNi2Ir", "space_group": "I-4m2", "property": "altermagnetism and spin splitting", "method": {"name": "r²SCAN", "program": "dft", "known_error": "Its classing of a given order agreed with a second analysis for all 137 antiferromagnets in our tests, so it is as sure as the calculated order and structure."}, "notes": ["The values leave out spin–orbit coupling.", "The remaining notes are on the crystal's structure and ground state.", "r²SCAN puts the magnetic metals Cr, Fe and Co too low in energy beside many of their compounds, so one that has been made can seem unstable, most of all where that element is among its competing phases.", "r²SCAN can give a metal moments that are too large, or that the real one lacks, and can choose the wrong order."], "values": {"is_altermagnet": false, "largest_spin_moment_within_a_sphere_μB": 3.12}, "structure": {"cell": {"a": 3.668, "c": 7.093}, "sites": [["Fe", "2a", 0, 0, 0], ["Ni", "2b", 0, 0, 0.5], ["Ni", "2c", 0, 0.5, 0.25], ["Ir", "2d", 0, 0.5, 0.75]], "relaxed_in": "r²SCAN", "starting_structure": "a calculated one from the Alexandria database"}, "ground_state": {"method": "r²SCAN", "program": "dft", "energy_above_hull_meV_per_atom": 45, "magnetic_order": "antiferromagnetic"}, "notes_on_the_results": {"notes": ["In the calculated order, spins are parallel out to 2.59 Å, and opposed in half of the Fe–Ni1 pairs at 3.55 Å and in none of the Fe–Fe pairs at 3.67 Å. An element's sites are numbered as they come in the structure. The real crystal's pattern can be another.", "It isn't an altermagnet, since a translation takes one spin's atoms to the other's, which makes the two spins' bands the same at every k-point. None of the orders that were searched is one."]}}